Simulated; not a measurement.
{"formula": "ScGa2Al6", "space_group": "C2/m", "property": "electric field gradients and quadrupole couplings", "method": {"name": "r²SCAN", "program": "dft", "known_error": "In our tests on 74 crystals, 83 quadrupole couplings of various elements lay typically 10% from the measured ones, and within 25% four times in five, though small ones can be far off."}, "notes": ["The gradients are for atoms at rest. Vzz is the tensor's principal value of largest size. A coupling is the size of eQVzz/h, for the isotope's tabulated quadrupole moment Q (Stone, IAEA, INDC(NDS)-0833, 2021). A site's number counts its element's sites in the structure's order."], "caution": "Some of these results are doubtful; see the notes after them.", "values": {"sites": {"Sc": {"Vzz_1e21_V_per_m2": -1.35, "asymmetry": 0.06, "isotope": "45Sc", "quadrupole_coupling_size_MHz": 7.2, "highest_NQR_line_MHz": 1.54}, "Ga": {"Vzz_1e21_V_per_m2": 5.45, "asymmetry": 0.09, "isotope": "69Ga", "quadrupole_coupling_size_MHz": 22.5, "highest_NQR_line_MHz": 11.3}, "Al1": {"Vzz_1e21_V_per_m2": -0.74, "asymmetry": 0.59, "Vzz_axis": "along its bonds to Al and Sc", "isotope": "27Al", "quadrupole_coupling_size_MHz": 2.64, "highest_NQR_line_MHz": 0.747}, "Al2": {"Vzz_1e21_V_per_m2": -0.91, "asymmetry": 0.61, "Vzz_axis": "at 52° to its shortest bond (to Al)", "isotope": "27Al", "quadrupole_coupling_size_MHz": 3.21, "highest_NQR_line_MHz": 0.907}, "Al3": {"Vzz_1e21_V_per_m2": -1.14, "asymmetry": 0.51, "Vzz_axis": "along b", "isotope": "27Al", "quadrupole_coupling_size_MHz": 4.02, "highest_NQR_line_MHz": 1.15}}}, "structure": {"cell": {"a": 13.043, "b": 3.938, "c": 6.274, "beta": 110.32}, "sites": [["Sc", "2a", 0, 0, 0], ["Ga", "4i", 0.441, 0, 0.6591], ["Al", "4i", 0.1132, 0, 0.66], ["Al", "4i", 0.2261, 0, 0.3298], ["Al", "4i", 0.3304, 0, 0.9968]], "relaxed_in": "r²SCAN", "starting_structure": "a calculated one from the Alexandria database"}, "ground_state": {"method": "r²SCAN", "program": "dft", "energy_above_hull_meV_per_atom": 99, "magnetic_order": "none"}, "notes_on_the_results": {"notes": ["By Löwdin's projections, Al1's p orbital along the axis of Vzz holds 0.71 electrons, and the two across it 0.64 each on average; Al2's p orbital along the axis of Vzz holds 0.73 electrons, and the two across it 0.68 each on average; Al3's p orbital along the axis of Vzz holds 0.73 electrons, and the two across it 0.66 each on average. These counts move charge from anions to cations, so they compare only between sites with like neighbours, and to about 0.03 electron. In our tests an imbalance of under 0.2 electron followed the gradient poorly.", "At Sc and Ga, a coarser mesh of k-points may change the gradient by up to a quarter, or by 0.04 × 10²¹ V/m² where it is small."]}, "run_times": {"this_property": ["r²SCAN single point with electric field gradients, 2 runs (9 atoms): 6 s (1,280 k-points) and 13 s (3,000 k-points) on 16 vCPUs (AMD EPYC).", "r²SCAN single point (9 atoms, 648 k-points): 5 s on 16 vCPUs (AMD EPYC).", "Together these used 6.4 vCPU-minutes."]}}